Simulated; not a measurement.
{"material": "amorphous As₃₁Ge₁₂Sb₉Se₄₈", "nominal_atomic_percent": {"As": 31.0, "Ge": 12.0, "Sb": 9.0, "Se": 48.0}, "how_its_cells_were_made": "A learned potential (a NEP) cooled 6 melts of about 100 atoms (starting temperature 1200 K) at 0.7 K/ps, under 0.3 GPa, and another, PET-MAD, annealed them. VASP, in r²SCAN+rVV10 without spin, then relaxed each glass's atoms and volume at 0 K. The melts were cooled under a load, which was chosen to bring six trial glasses near their measured densities. So fast a quench leaves more disorder than a real glass has, and the composition may really crystallise or unmix.", "cell": "Number 1 of 6. One cell's values scatter about the glass's.", "atoms_in_the_cell": {"As": 31, "Ge": 12, "Sb": 9, "Se": 48}, "structure": {"method": "A learned potential's quench, last relaxed in r²SCAN+rVV10 by our DFT code.", "cubic_cell_side_angstrom": 14.289, "positions_angstrom": {"As": [[6.2, 2.54, 9.99], [0.34, 0.74, 10.16], [5.05, 0.86, 8.5], [0.84, 10.59, 3.14], [10.1, 4.13, 0.65], [4.6, 0.1, 5.04], [7.83, 4.96, 0.97], [6.69, 9.8, 13.77], [2.73, 8.2, 14.24], [10.88, 6.02, 2.07], [5.2, 7.92, 0.26], [6.67, 10.81, 10.43], [10.02, 2.76, 12.19], [9.91, 3.2, 8.58], [7.14, 13.7, 8.68], [9.55, 13.38, 13.45], [1.86, 3.34, 6.52], [4.09, 4.88, 4.56], [9.85, 13.03, 6.36], [11.34, 6.8, 7.93], [9.98, 1.31, 10.15], [13.16, 8.43, 7.38], [7.69, 0.71, 10.72], [10.31, 6.12, 5.79], [5.99, 0.51, 3.02], [5.03, 10.9, 12.3], [7.6, 8.86, 11.65], [4.66, 5.34, 7.04], [7.51, 3.77, 8.35], [13.38, 2.75, 9.2], [9.76, 8.53, 5.11]], "Ge": [[11.2, 0.42, 0.48], [0.16, 8.95, 12.07], [4.81, 4.36, 13.64], [13.19, 7.94, 4.93], [13.24, 0.34, 3.38], [2.42, 10.36, 1.2], [13.0, 1.43, 13.41], [10.13, 2.06, 2.02], [12.64, 7.4, 14.05], [0.78, 11.61, 9.41], [4.03, 13.02, 0.41], [10.14, 10.4, 8.35]], "Sb": [[0.95, 5.53, 7.69], [8.13, 2.15, 3.86], [7.39, 12.39, 3.0], [1.49, 4.06, 13.54], [5.88, 8.48, 4.98], [10.14, 9.78, 11.94], [10.02, 5.0, 10.65], [3.87, 11.67, 8.21], [1.33, 13.72, 5.62]], "Se": [[13.14, 13.11, 5.19], [8.44, 0.6, 7.04], [13.8, 13.45, 8.54], [10.03, 11.8, 10.28], [11.56, 9.1, 3.64], [7.49, 4.55, 3.37], [1.68, 10.35, 7.62], [14.0, 2.35, 6.78], [6.62, 6.63, 6.62], [4.72, 11.14, 1.72], [10.31, 7.48, 0.13], [12.45, 5.63, 4.89], [13.22, 5.87, 1.46], [1.07, 8.32, 4.02], [13.66, 9.54, 14.26], [12.63, 13.2, 1.61], [3.25, 4.55, 1.14], [1.21, 1.01, 3.52], [3.08, 6.99, 7.75], [2.54, 11.71, 4.36], [5.55, 6.43, 12.71], [13.37, 6.83, 11.88], [6.75, 3.09, 14.23], [5.34, 13.23, 12.75], [5.18, 9.57, 8.96], [4.29, 0.91, 1.4], [0.78, 1.78, 0.24], [7.89, 13.95, 0.77], [11.95, 2.34, 3.58], [3.5, 3.26, 12.03], [12.14, 10.58, 7.1], [0.89, 4.13, 9.97], [1.79, 12.34, 14.26], [13.14, 14.03, 11.76], [13.39, 10.39, 10.56], [9.68, 13.24, 3.97], [7.59, 5.56, 10.0], [12.37, 3.39, 12.2], [10.15, 11.18, 14.15], [9.61, 8.16, 8.9], [2.69, 12.45, 10.48], [5.93, 12.51, 5.51], [2.5, 8.94, 11.97], [1.67, 4.87, 4.6], [8.43, 11.16, 6.88], [8.04, 8.29, 3.42], [5.45, 1.95, 6.4], [4.45, 6.96, 3.42]]}}, "density": {"method": "The volume that VASP's r²SCAN+rVV10 gave after the learned potential's quench.", "known_error": "It was about 4% under the measured density in 32 chalcogenide glasses and films.", "g_per_cm3": 4.6}, "thermal_conductivity": {"method": "Calculated by the harmonic theory of Allen and Feldman, in r²SCAN+rVV10 without spin, by our plane-wave PAW DFT code. That relaxed the cell's atoms again at its volume, to 0.003 eV/Å, and found its force constants by perturbation theory, at 300 eV and Γ. They were interpolated to 4×4×4 wavevectors, with the long-ranged forces of the Born charges. A mode's diffusivity sums its couplings to the others by the heat flux, and we gave that sum's delta function a Gaussian's standard deviation of 0.4 meV, which is four spacings of the lower half of the modes. The modes have Bose–Einstein statistics, and the structure is frozen at every temperature. Anharmonicity, the long free paths of sound waves, any electrons' heat and a film's interfaces are left out.", "known_error": "It usually reads low, and it failed its check on changes. For about 35 chalcogenide glasses and films at room temperature, it gave a median of about 0.75 of the measured value, and 0.6 to 1.15 for eight in ten. Most bulk selenides read about 0.7, as did Ge₂Sb₂Te₅, the best-measured film, while one laboratory's films and two Te-rich glasses mostly read high. It followed the changes among bulk Ge–Ga–Se glasses, but among like tellurides it did worse than assuming none. Other temperatures are unchecked, and many such glasses soften or crystallise below 600 K.", "at_300_k_w_per_m_k": 0.135, "along_x_y_and_z_at_300_k_w_per_m_k": [0.149, 0.12, 0.135], "by_temperature_w_per_m_k": {"100 K": 0.123, "150 K": 0.13, "200 K": 0.133, "250 K": 0.134, "300 K": 0.135, "400 K": 0.136, "500 K": 0.136, "600 K": 0.136}}, "dielectric_response": {"method": "Perturbation theory in r²SCAN+rVV10 by our DFT code, on one shifted k-point, with the ions' part from the harmonic modes at Γ. One soft mode can dominate that part in a cell.", "known_error": "These weren't checked against measurements, and defect levels in a quenched cell's gap can inflate them. In 99 chalcogenide cells the electronic constant was a median 6% above that of a method in VASP, and the static one 9%. In this cell, the program warned that the k-points may be too few for this response.", "electronic_dielectric_constant": 8.87, "static_dielectric_constant": 12.4, "mean_born_charges_e": {"As": 0.6, "Ge": 2.28, "Sb": 2.24, "Se": -1.38}}, "run_times": ["r²SCAN+rVV10 relaxation, perturbation theory with a field and Allen–Feldman sums in our DFT code (100 atoms): 1,203 s on 16 vCPUs (AMD EPYC)."]}